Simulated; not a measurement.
{"title": "The residual resistivity of Ta2N (anti-CdI2 type) with Si on sites of Ta, 3.0 for each 100 of all its sites, which is 5% of its Ta sites", "composition, at.%": {"Ta": 63.6, "N": 33.3, "Si": 3.0}, "the perfect crystal": "Ta2N (anti-CdI2 type), P-3m1 (164)", "series": ["The residual resistivity of Ta2N (anti-CdI2 type) with Si on sites of Ta", "The residual resistivity of Ta2N (anti-CdI2 type) with defects, about 3 for each 100 of all the crystal's sites", "The residual resistivity of nitrides with Si on sites of the other element, about 3 for each 100 of all the crystal's sites"], "method": "The Kubo–Greenwood formula, summed by our own script on the levels and velocities of plane-wave PAW DFT in VASP 6.6.1, in r²SCAN, PBEsol and LDA, all on structures that PBEsol relaxed at 520 eV on 2×2×2 k-points. Each method has one self-consistent run on each cell, on 8 other inequivalent k-points, at 400 eV, with a Gaussian smearing of 0.1 eV and the PBE PAW datasets N, Si and Ta. The runs have no spin, and no moments were tried. A periodic cell conducts perfectly by itself, so each one's conductivity, as a mean over directions, was summed with an added scattering rate η of 0.1 to 0.5 eV (a Lorentzian's half width), and fitted to 1/(ρ + aη) + cη. The result is the cells' mean ρ, and the extrapolation is our own. The atoms are at rest, so it leaves out phonons, as well as grain boundaries, surfaces, spin–orbit coupling and localisation beyond the cell.", "structures found by": "Three supercells of different shapes each had 132 Ta and 66 N sites. In each, 6 random Ta atoms were replaced by Si. Each cell was shaken and relaxed on the learned potential PET-MAD, and PBEsol then relaxed its atoms and its cell. The disorder is frozen in, and wasn't annealed. We didn't calculate whether the crystal would hold so much, or would hold it in this form, so a real film may instead have other defects, clusters or a second phase.", "our tests": "We compared about 680 of our results with about 3 defects for each 100 sites, in PBEsol, with the dilute limit by another method and program, which they needn't match exactly. In hosts with ample carriers, about 530 defects with no spin gave a median of 0.99 times that limit, with four fifths between 0.78 and 1.22 times, and all between 0.3 and 2.5. Another 70 weak scatterers, whose limit is under 5 µΩ·cm, gave 0.8 to 2.3 times, and 34 that were run with spin 0.2 to 1.9. In semimetals and other hosts with few carriers, 46 gave 0.1 to 3.3 times. That leaves out the cases that we call unresolved and ten whose guests lay in another place, and no larger amount was compared. The functionals share these errors, so their spread is no bound on them.", "lab check": "This method narrowly passed its lab check on crystals. r²SCAN (or PBEsol, for three with moments) was off by a factor of 1.32 on average, where our limit for passing is 1.35, against the measured residual resistivities of 21 crystals with 2 to 26% of vacancies or solutes. It gave 0.6 to 1.3 times the measured value, but 3.5 times for one nitride whose perfect crystal is unstable. It put in the right order all ten pairs that differ only in amount, and whose measured values differ by over 20%. None had interstitials or exchanged atoms, and none was of NiAl, TiN, Ru, Mo, Rh or Ir.", "doubts": ["Some of these results are doubtful; see the notes after them."], "results": {"r²SCAN": {"the residual resistivity, in µΩ·cm": 39.8, "the same from each cell alone, µΩ·cm": [37.0, 43.4, 39.0], "the same from η of 0.2 to 0.6 eV, µΩ·cm": 42.7, "the same for the perfect crystal, which should give zero, µΩ·cm": 1.1, "states at the Fermi level, per eV and atom": 0.37, "the perfect crystal's states there": 0.37}, "PBEsol": {"the residual resistivity, in µΩ·cm": 38.8, "the same from each cell alone, µΩ·cm": [35.7, 42.6, 38.1], "the same from η of 0.2 to 0.6 eV, µΩ·cm": 41.8, "the same for the perfect crystal, which should give zero, µΩ·cm": 1.0, "states at the Fermi level, per eV and atom": 0.38, "the perfect crystal's states there": 0.37}, "LDA": {"the residual resistivity, in µΩ·cm": 38.6, "the same from each cell alone, µΩ·cm": [35.4, 42.5, 37.8], "the same from η of 0.2 to 0.6 eV, µΩ·cm": 41.5, "the same for the perfect crystal, which should give zero, µΩ·cm": 1.0, "states at the Fermi level, per eV and atom": 0.38, "the perfect crystal's states there": 0.38}}, "the methods' range, as % of their mean": 3, "the resistivity over the number of defects for each 100 of all the sites, µΩ·cm": {"r²SCAN": 13, "PBEsol": 13, "LDA": 13}, "each element's rough share of the states at the Fermi level within the atoms' spheres, in r²SCAN, %": {"Ta": 93, "N": 6, "Si": 1}, "the relaxed cells, in PBEsol": {"density, g/cm³": 15.3, "the perfect crystal's density, g/cm³": 15.8, "swelling over the perfect crystal with as many sites, % by volume (unsure by 0.5 points or more)": -0.6, "the largest principal strain of any cell against the perfect crystal, at equal volumes, % (unsure by up to 2 points)": 1.4, "rms move of the atoms from their sites, Å": 0.12, "shortest and typical distance from an atom of the first element to the nearest of the second, Å": {"Si–Si": [2.38, 3.85], "Si–N": [1.78, 2.01], "Si–Ta": [2.54, 2.58], "N–N": [2.64, 3.02], "N–Ta": [2.06, 2.15], "Ta–Ta": [2.86, 2.94]}}, "the first cell": {"vectors, Å": [[6.09, -5.294, 9.743], [9.147, 10.606, 0.001], [-7.627, 7.96, 9.761]], "atoms, Å": [["N", 1.54, 18.55, 9.76], ["N", -1.53, 2.65, 4.86], ["N", -1.56, 2.69, 9.75], ["N", -1.52, 2.68, 14.61], ["N", -3.06, 5.32, 9.65], ["N", -3.1, 5.32, 14.67], ["N", -4.55, 7.98, 9.7], ["N", 4.59, -2.65, 9.73], ["N", 3.04, -0.02, 4.91], ["N", 3.04, 0.0, 9.74], ["N", 3.04, 0.03, 14.58], ["N", 1.52, 2.66, 4.88], ["N", 1.49, 2.66, 9.73], ["N", 1.51, 2.66, 14.53], ["N", 0.0, 5.33, 4.86], ["N", -0.04, 5.32, 9.7], ["N", 0.34, 5.15, 14.84], ["N", -1.57, 7.94, 9.6], ["N", -1.51, 7.99, 14.69], ["N", -3.04, 10.59, 9.76], ["N", 7.69, -2.64, 9.75], ["N", 6.12, 0.0, 9.76], ["N", 4.57, 2.67, 4.93], ["N", 4.57, 2.65, 9.75], ["N", 4.55, 2.71, 14.6], ["N", 3.08, 5.34, 4.87], ["N", 3.02, 5.32, 9.73], ["N", 3.04, 5.34, 14.47], ["N", 1.54, 7.98, 4.85], ["N", 1.46, 7.92, 9.73], ["N", 1.52, 7.96, 14.6], ["N", -0.03, 10.71, 9.83], ["N", -1.5, 13.26, 9.71], ["N", 9.2, -0.01, 9.78], ["N", 7.62, 2.65, 4.95], ["N", 7.62, 2.66, 9.76], ["N", 6.07, 5.32, 5.02], ["N", 6.08, 5.32, 9.75], ["N", 6.05, 5.32, 14.62], ["N", 4.6, 7.98, 4.81], ["N", 4.55, 7.98, 9.78], ["N", 4.32, 7.83, 14.77], ["N", 3.09, 10.59, 4.82], ["N", 3.01, 10.63, 9.8], ["N", 3.03, 10.61, 14.65], ["N", 1.54, 13.29, 9.69], ["N", 0.03, 15.92, 9.72], ["N", 10.67, 2.67, 9.73], ["N", 9.16, 5.3, 5.01], ["N", 9.14, 5.32, 9.74], ["N", 7.6, 7.97, 4.88], ["N", 7.62, 7.97, 9.76], ["N", 7.64, 7.96, 14.62], ["N", 6.07, 10.58, 4.78], ["N", 6.07, 10.63, 9.79], ["N", 6.09, 10.65, 14.62], ["N", 4.57, 13.25, 4.84], ["N", 4.54, 13.32, 9.79], ["N", 4.53, 13.28, 14.62], ["N", 3.08, 15.95, 9.71], ["N", 12.21, 5.31, 9.72], ["N", 10.64, 7.95, 4.88], ["N", 10.66, 7.95, 9.73], ["N", 9.13, 10.59, 4.87], ["N", 9.12, 10.61, 9.75], ["N", 9.13, 10.63, 14.61], ["Si", -2.9, 7.03, 11.64], ["Si", 1.33, 4.54, 16.28], ["Si", 3.3, 7.25, 16.27], ["Si", -0.08, 11.67, 11.38], ["Si", 7.67, 5.78, 2.8], ["Si", 4.56, 9.79, 6.69], ["Ta", 0.03, 1.76, 1.23], ["Ta", 1.53, 0.88, 3.63], ["Ta", -1.53, 4.42, 6.08], ["Ta", -0.04, 3.55, 8.48], ["Ta", -1.59, 4.48, 10.97], ["Ta", 0.01, 3.58, 13.36], ["Ta", -1.51, 4.45, 15.84], ["Ta", -0.04, 3.57, 18.25], ["Ta", -1.48, 6.18, 13.56], ["Ta", 4.58, -0.89, 6.16], ["Ta", 6.13, -1.76, 8.5], ["Ta", -4.55, 9.67, 11.01], ["Ta", 4.58, 0.92, 3.7], ["Ta", 4.58, -0.89, 10.98], ["Ta", 0.01, 3.55, 3.62], ["Ta", 3.03, 1.76, 6.13], ["Ta", 4.58, 0.89, 8.52], ["Ta", 3.03, 1.76, 10.97], ["Ta", 4.57, 0.92, 13.36], ["Ta", 3.0, 1.81, 15.79], ["Ta", -1.56, 6.22, 8.43], ["Ta", 1.52, 4.44, 6.11], ["Ta", 3.03, 3.54, 8.52], ["Ta", 1.49, 4.43, 10.95], ["Ta", 3.03, 3.54, 13.32], ["Ta", -3.07, 8.86, 8.44], ["Ta", -0.01, 7.12, 6.09], ["Ta", 1.49, 6.21, 8.47], ["Ta", -0.11, 7.07, 10.96], ["Ta", 1.53, 6.2, 13.36], ["Ta", 0.06, 7.06, 15.86], ["Ta", 1.55, 6.23, 18.24], ["Ta", -1.62, 9.54, 10.99], ["Ta", -0.03, 8.9, 13.38], ["Ta", 6.1, 1.77, 6.17], ["Ta", 7.65, 0.88, 8.52], ["Ta", 4.67, 4.41, 1.24], ["Ta", 6.1, 3.6, 3.74], ["Ta", 7.66, -0.89, 11.0], ["Ta", 3.06, 3.56, 3.64], ["Ta", 6.1, 1.77, 10.99], ["Ta", 1.55, 6.2, 3.63], ["Ta", 4.52, 4.43, 6.18], ["Ta", 6.09, 3.55, 8.52], ["Ta", 4.55, 4.43, 10.97], ["Ta", 6.09, 3.57, 13.37], ["Ta", 4.42, 4.5, 15.78], ["Ta", 0.0, 8.88, 8.48], ["Ta", 3.1, 7.13, 6.08], ["Ta", 4.56, 6.21, 8.51], ["Ta", 3.01, 7.07, 10.97], ["Ta", 4.57, 6.24, 13.32], ["Ta", -1.5, 11.5, 8.5], ["Ta", 1.55, 9.75, 6.07], ["Ta", 3.01, 8.86, 8.55], ["Ta", 1.52, 9.63, 11.0], ["Ta", 3.01, 8.85, 13.38], ["Ta", 1.51, 9.7, 15.88], ["Ta", 3.04, 8.88, 18.26], ["Ta", 1.49, 11.54, 13.45], ["Ta", 6.12, 7.08, 1.19], ["Ta", 9.16, 1.77, 10.99], ["Ta", 4.67, 6.15, 3.61], ["Ta", 7.62, 4.45, 6.16], ["Ta", 9.14, 3.54, 8.51], ["Ta", 7.61, 4.43, 10.99], ["Ta", 3.08, 8.85, 3.61], ["Ta", 6.08, 7.11, 6.1], ["Ta", 7.61, 6.21, 8.52], ["Ta", 6.08, 7.09, 10.99], ["Ta", 7.58, 6.21, 13.37], ["Ta", 6.11, 7.09, 15.84], ["Ta", 1.51, 11.53, 8.48], ["Ta", 6.09, 8.86, 8.56], ["Ta", 4.55, 9.75, 11.04], ["Ta", 6.08, 8.86, 13.43], ["Ta", 4.59, 9.73, 15.85], ["Ta", 0.01, 14.13, 8.5], ["Ta", 3.06, 12.32, 6.09], ["Ta", 4.54, 11.54, 8.59], ["Ta", 2.98, 12.43, 10.98], ["Ta", 4.53, 11.51, 13.39], ["Ta", 3.07, 12.37, 15.93], ["Ta", 12.2, 3.54, 8.49], ["Ta", 1.56, 15.07, 10.95], ["Ta", 2.93, 14.13, 13.39], ["Ta", 7.65, 9.72, 1.24], ["Ta", 9.1, 8.82, 3.64], ["Ta", 10.67, 4.43, 10.96], ["Ta", 6.12, 8.82, 3.62], ["Ta", 9.09, 7.08, 6.11], ["Ta", 10.67, 6.2, 8.5], ["Ta", 9.14, 7.08, 10.99], ["Ta", 4.58, 11.47, 3.59], ["Ta", 7.55, 9.78, 6.12], ["Ta", 9.13, 8.86, 8.5], ["Ta", 7.6, 9.73, 11.02], ["Ta", 9.13, 8.85, 13.36], ["Ta", 7.62, 9.73, 15.84], ["Ta", 3.07, 14.19, 8.46], ["Ta", 6.08, 12.31, 6.07], ["Ta", 7.59, 11.51, 8.51], ["Ta", 6.06, 12.42, 11.01], ["Ta", 7.6, 11.53, 13.37], ["Ta", 6.1, 12.4, 15.86], ["Ta", 7.63, 11.52, 18.22], ["Ta", 4.58, 15.02, 6.09], ["Ta", -3.08, 3.52, 8.46], ["Ta", 4.61, 15.1, 10.98], ["Ta", 6.06, 14.18, 13.39], ["Ta", 12.17, 7.07, 6.13], ["Ta", 13.74, 6.2, 8.48], ["Ta", -6.03, 7.11, 10.96], ["Ta", -4.61, 6.19, 13.41], ["Ta", 12.21, 7.07, 10.97], ["Ta", 7.65, 11.51, 3.6], ["Ta", 1.49, -0.89, 6.13], ["Ta", 3.05, -1.75, 8.5], ["Ta", 10.66, 9.71, 10.97], ["Ta", 3.05, -1.75, 13.36], ["Ta", -0.01, 1.76, 6.11], ["Ta", 1.51, 0.9, 8.5], ["Ta", -0.03, 1.78, 10.97], ["Ta", 1.5, 0.87, 13.32], ["Ta", 0.02, 1.79, 15.82], ["Ta", -4.56, 6.23, 8.47]]}, "notes_on_the_results": {"doubts": ["In the relaxation up to 3 of a cell's atoms on sites moved by over 0.6 Å, so many of its defects may have changed their form, and the name says only how they began."]}, "run_times": ["relaxations with the learned potential PET-MAD, and not DFT, 4 runs (198 atoms): 24 to 35 s each on 4 vCPUs (Intel Xeon).", "PBEsol relaxation, in VASP, 9 runs (198 atoms): 1,603 to 5,365 s each on 32 vCPUs (AMD EPYC, Intel Xeon).", "r²SCAN single point with optical matrix elements, in VASP, 6 runs (198 atoms): 1,182 to 2,429 s each on 32 vCPUs (AMD EPYC, Intel Xeon).", "PBEsol single point with optical matrix elements, in VASP, 6 runs (198 atoms): 949 to 1,366 s each on 32 vCPUs (AMD EPYC, Intel Xeon).", "LDA single point with optical matrix elements, in VASP, 6 runs (198 atoms): 1,019 to 1,794 s each on 32 vCPUs (AMD EPYC)."]}